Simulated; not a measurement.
{"formula": "Y6TiBi2", "space_group": "P-62m", "property": "electric field gradients and quadrupole couplings", "method": {"name": "r²SCAN+rVV10", "program": "dft", "known_error": "In our tests on 74 crystals, none a known magnet or with a U, 83 quadrupole couplings lay typically 10% from the measured ones, but small ones can be far off, and in four salts with nearly degenerate d orbitals Fe's Mössbauer splittings were mostly 1.6 to 3 times too large."}, "notes": ["The gradients are for atoms at rest. Vzz is the tensor's principal value of largest size. A coupling is the size of eQVzz/h, for the isotope's tabulated quadrupole moment Q (Stone, IAEA, INDC(NDS)-0833, 2021, and for Bi arXiv:2503.19488). A site's number counts its element's sites in the structure's order. The gradients are calculated with harder PAW data than usual, which can change the gradients at elements other than Bi by about a tenth.", "Spin–orbit coupling is left out, which can move the gradients at and beside Bi. In our tests it moved some heavy elements' by next to nothing, and Bi's in Bi₂Se₃ by over half.", "The gradients are those of the magnetic state, whose order, uneven filling of the orbitals or slight distortion can give a site a gradient or an asymmetry that the structure's symmetry forbids. Where it makes a site's atoms differ, the largest is given. An NQR line leaves out the hyperfine field of that order, which would split it.", "The remaining notes are on the crystal's structure and ground state.", "r²SCAN+rVV10 can give a metal moments that are too large, or that the real one lacks, and can choose the wrong order."], "caution": "Some of these results are doubtful; see the notes after them.", "structure": {"cell": {"a": 8.411, "c": 4.32}, "sites": [["Y", "3f", 0.4009, 0, 0], ["Y", "3g", 0.751, 0, 0.5], ["Ti", "1a", 0, 0, 0], ["Bi", "2d", "1/3", "2/3", 0.5]], "relaxed_in": "r²SCAN+rVV10", "starting_structure": "a calculated one from the Alexandria database"}, "values": {"sites": {"Y1": {"Vzz_1e21_V_per_m2": -4.44, "asymmetry": 0.05}, "Y2": {"Vzz_1e21_V_per_m2": -0.36, "asymmetry": 0.62}, "Ti": {"Vzz_1e21_V_per_m2": 2.46, "asymmetry": 0.0, "isotope": "49Ti", "quadrupole_coupling_size_MHz": 14.7, "highest_NQR_line_MHz": 3.15}, "Bi": {"Vzz_1e21_V_per_m2": 1.72, "asymmetry": 0.0, "Vzz_axis": "along c", "isotope": "209Bi", "quadrupole_coupling_size_MHz": 17.6, "highest_NQR_line_MHz": 2.93}}}, "ground_state": {"method": "r²SCAN+rVV10", "program": "dft", "energy_above_hull_meV_per_atom": 42, "magnetic_order": "ferromagnetic"}, "notes_on_the_results": {"notes": ["By Löwdin's projections, Bi's p orbital along the axis of Vzz holds 1.32 electrons, and the two across it 1.32 each on average. These counts move charge from anions to cations, so they compare only between sites with like neighbours, and to about 0.03 electron. In our tests an imbalance of under 0.2 electron followed the gradient poorly.", "At Y1, Y2 and Ti, a coarser mesh of k-points may change the gradient by up to a quarter, or by 0.04 × 10²¹ V/m² where it is small."]}, "run_times": {"this_property": ["r²SCAN+rVV10 single point with electric field gradients, 2 runs (9 atoms, spin-polarised, 800 eV cutoff): 4.2 min (960 k-points) and 5.3 min (1,900 k-points) on 16 vCPUs (AMD EPYC).", "r²SCAN+rVV10 single point (9 atoms, 432 k-points, spin-polarised): 54 s on 16 vCPUs (AMD EPYC).", "Together these used 2.8 vCPU-hours."]}}